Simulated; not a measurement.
{"formula": "Mg6Zn5Al", "space_group": "Cmmm", "property": "plasma frequency and Fermi velocity", "method": {"name": "r²SCAN", "program": "The DFT code and BoltzTraP2 26.3.1", "known_error": "In our tests on 28 metals, its plasma frequencies missed the measured ones by 13% in the median and were mostly too high, most of all in the magnets Fe and FeSn, at 1.7 and 2.6 times the measured."}, "notes": ["BoltzTraP2 interpolated the bands from 3210 irreducible k-points. The sums over the Fermi surface are at 300 K, without spin–orbit coupling. The plasma frequency is Drude's, unscreened. All electrons are taken to have one mean free path λ, which isn't calculated. Correlations that make electrons heavier are left out."], "values": {"plasma_frequency_eV": 7.82, "rms_fermi_velocity_1e5_m_per_s": 11.9, "resistivity_times_mean_free_path_1e-16_ohm_m2": 10.1, "lowest_plasma_frequency_eV": 7.49, "highest_plasma_frequency_eV": 8.02, "resistivity_times_mean_free_path_along_best_axis_1e-16_ohm_m2": 9.71, "resistivity_times_mean_free_path_along_worst_axis_1e-16_ohm_m2": 10.9}, "structure": {"cell": {"a": 4.532, "b": 13.635, "c": 6.873}, "sites": [["Mg", "4k", 0, 0, 0.2351], ["Mg", "8n", 0, 0.3302, 0.2497], ["Zn", "2b", 0.5, 0, 0], ["Zn", "4i", 0, 0.1688, 0], ["Zn", "4j", 0, 0.1576, 0.5], ["Al", "2c", 0.5, 0, 0.5]], "relaxed_in": "r²SCAN", "starting_structure": "a calculated one from the Alexandria database"}, "ground_state": {"method": "r²SCAN", "program": "dft", "energy_above_hull_meV_per_atom": 69, "magnetic_order": "none"}, "notes_on_the_results": {"notes": ["The plasma frequency is 8.02 eV along c, 7.94 along a and 7.49 along b, with a root mean square of 7.82. On their own k-mesh, these sums have 0.29 states per eV and atom at the Fermi level.", "The resistivity times λ is 9.71 × 10⁻¹⁶ Ω m² along c, 9.76 along a and 10.9 along b, with a harmonic mean of 10.1."]}, "run_times": {"this_property": ["r²SCAN single point with band energies, 10 runs (12 atoms, 192 k-points): from 8 s (bands at 72 k-points) to 34 s (bands at 1,605 k-points) on 16 vCPUs (AMD EPYC), summing to 3.0 min.", "BoltzTraP2, band interpolation and Boltzmann transport, 4 runs (12 atoms, 7 bands): from 17 s (72 irreducible k-points) to 33 s (1,134 irreducible k-points) on 4 vCPUs (AMD EPYC), summing to 92 s.", "BoltzTraP2, band interpolation and Boltzmann transport (12 atoms, 7 bands, 3,210 irreducible k-points): 39 s on 32 vCPUs (AMD EPYC).", "Together these used 74 vCPU-minutes."]}}